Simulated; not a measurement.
{"formula": "Nb12SnSb3", "space_group": "Pmmm", "property": "Mössbauer parameters", "of": {"nucleus": "121Sb"}, "method": {"name": "r²SCAN", "program": "dft", "known_error": "In our tests its isomer shifts missed 16 measured ones by 0.5 mm/s on average, and its quadrupole couplings missed 83 measured ones of various elements, three of them Sb's, by 10% in the median."}, "notes": ["The parameters are for atoms at rest. Velocities are for the γ ray of 37.13 keV. The coupling is eQVzz, for the ground level's tabulated quadrupole moment Q of −543 mb (Stone, IAEA, INDC(NDS)-0833, 2021). A site's number counts its element's sites in the structure's order.", "The isomer shift is against InSb, from the density at the nucleus by a straight line that is fitted to the measured shifts of 16 sites. In our tests that line put InSb itself at +0.47 mm/s, and not at zero. How well it ranks similar crystals hasn't been tested.", "Spin–orbit coupling is left out, which can move the gradients at and beside Sn and Sb. In our tests it moved some heavy elements' by next to nothing, and Bi's in Bi₂Se₃ by over half."], "structure": {"cell": {"a": 5.287, "b": 5.287, "c": 10.575}, "sites": [["Nb", "2m", 0, 0.2478, 0], ["Nb", "2n", 0, 0.2491, 0.5], ["Nb", "2s", 0.5, 0, 0.1259], ["Nb", "2s", 0.5, 0, 0.3746], ["Nb", "4x", 0.2487, 0.5, 0.2512], ["Sn", "1f", 0.5, 0.5, 0], ["Sb", "1h", 0.5, 0.5, 0.5], ["Sb", "2q", 0, 0, 0.2497]], "relaxed_in": "r²SCAN", "starting_structure": "a guess, made by putting other elements into another crystal's structure, and relaxing or resizing it with learned potentials"}, "values": {"sites": {"Sb1": {"isomer_shift_mm_per_s": 3.29, "quadrupole_coupling_mm_per_s": 0.32, "Vzz_1e21_V_per_m2": -0.73, "asymmetry": 0.5, "Vzz_axis": "along c"}, "Sb2": {"isomer_shift_mm_per_s": 3.27, "quadrupole_coupling_mm_per_s": -0.01, "Vzz_1e21_V_per_m2": 0.02, "asymmetry": 0.34, "Vzz_axis": "along c"}}, "mean_isomer_shift_mm_per_s": 3.27}, "ground_state": {"method": "r²SCAN", "program": "dft", "energy_above_hull_meV_per_atom": 0, "magnetic_order": "none"}, "notes_on_the_results": {"notes": ["By Löwdin's projections, Sb1's valence shell holds 1.34 s and 3.48 p electrons, of which the p orbital along the axis of Vzz holds 1.16 electrons, and the two across it 1.16 each on average; Sb2's valence shell holds 1.34 s and 3.47 p electrons, of which the p orbital along the axis of Vzz holds 1.16 electrons, and the two across it 1.16 each on average. These counts move charge from anions to cations, so they compare only between sites with like neighbours, and to about 0.03 electron. In our tests an imbalance of under 0.2 electron followed the gradient poorly. In a few test crystals an s electron was worth about −19 mm/s of shift, and a p electron +1."]}, "run_times": {"this_property": ["r²SCAN single point with electric field gradients, 2 runs (16 atoms): 13 s (294 k-points) and 24 s (648 k-points) on 16 vCPUs (AMD EPYC).", "r²SCAN single point (16 atoms, 294 k-points): 22 s on 16 vCPUs (AMD EPYC).", "Together these used 16 vCPU-minutes."]}}